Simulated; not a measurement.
{"film": "amorphous In–Ga–Zn oxide (In:Ga:Zn = 1:3:2)", "defect": "one added H", "method": "Plane-wave PAW DFT in VASP 6.6.1, with the potentials In_d, Ga_d_GW, Zn, O and H, at 450 eV, in a periodic amorphous cell of about 72 metal atoms, made self-consistent at the one k-point (¼, ¼, ¼). Each run begins with a rough one in PBEsol, which in a charged cell gives a BRMIX warning, as it starts from neutral atoms. Every run is a single point at a structure that r²SCAN relaxed in our DFT code, in a cell that a learned potential had quenched. A defect's structure is a minimum from a search about one site. It needn't be the lowest there, nor its charge the stable one. The cell has one defect for about 100 O, and a uniform background cancels any charge. Its O are matched to the perfect film's by the least movement, which also names any vacant site, and a distance from the defect is from the nearest of that site and its H. r²SCAN and LAK are meta-GGAs, and HSE06 is a screened hybrid. A quadrupole coupling, as NMR sees it, is C_Q = eQV_zz/h, where V_zz is the largest principal value in size of the electric field gradient at the nucleus, with the atoms at rest and no spin. η is that tensor's asymmetry, from 0 to 1, and near 1 the sign of C_Q means little. Q is 2.85783 for ²H, −25.58 for ¹⁷O, 772 for ¹¹⁵In, 107 for ⁷¹Ga and 122 for ⁶⁷Zn, in mb (Pyykkö, Mol. Phys. 116, 1328, 2018), the last good to 8%. The cores are frozen, so their polarisation is left out. The atoms described are any H, any hydroxyl's O, the nearest metal to any H on metal and, where electrons are trapped, the nearby metal or pair of metals whose spheres gain most s electrons in r²SCAN. Beside an H, those must also match the metals that hold the electrons in our DFT code. If that leaves no O or no metal, the most changed one is added, which is that within 4 Å whose 1s level the defect moves most, up or down. In, Ga and Zn count as bonded to O within 2.65, 2.35 and 2.5 Å, and to H within 2.45, 2.2 and 2.25, and H to O within 1.3.", "film's_making": "The film is modelled by 8 cubic, periodic and stoichiometric cells of 168 atoms, with no surface and no hydrogen of their own. A learned potential cooled each from a melt, at 10 K/ps from 1,900 to 700 K, at no pressure. r²SCAN relaxed the cells to zero pressure, though a cube keeps a shear stress of about 1 GPa, and aged them: it put a vacancy (neutral, and +2) or a proton at each O, or a hydride beside each metal atom, relaxed, undid that and relaxed again, and kept any form that was over 0.04 eV lower with no O–O or metal–metal bond. A wider search can still find lower ones. A sputtered or ALD film isn't made so, and its structure may differ.", "known_errors": "Against PySCF's r²SCAN with all electrons in 11 small molecules, the gradients at In, Ga and Zn were on average 10 to 12% too small with the usual potentials, and 2 to 4% with semicore ones, which free the next s and p shells. With either they were about 4% too small at O, and 3% too large at H. In four cells of amorphous InGaZnO₄, semicore potentials raised In's by 10%, Ga's by 9% and Zn's by 4%. No value here is corrected for that. In five defects' cells with the usual potentials, a cutoff of 600 eV or four k-points moved an element's in r²SCAN by under 1% on average. No larger cell was tried, and no second code has repeated a film.", "lab_check": "Against seven measured couplings of Zn, Ga and O in crystalline oxides and hydroxides, r²SCAN's median miss was 20%, which misses our bar of 15%, LAK's 20% and HSE06's 18%. r²SCAN's were 20 to 26% too small at three Ga, 43% at the one Zn, and up to 17% too large at three O. With semicore potentials, which we tried afterwards, its median miss was 18%. We found none at In or H, or in a film.", "series": "Quadrupole couplings: added H atoms in amorphous In–Ga–Zn oxide (In:Ga:Zn = 1:3:2)", "cell": {"name": "cell 5, site 165", "atoms_with_no_defect": "In12 Ga36 Zn24 O96", "side_Å": 12.89, "film's_density_g/cm³": 5.48}, "charge": "−1", "hydrogen_is": "a hydroxyl", "atoms_within_4_Å_of_the_defect_or_described_below,_by_their_numbers_in_this_cell,_xyz_in_Å": "H 168: 0.00 0.00 0.00; O 140: 0.20 -0.92 0.21; O 165: -0.65 2.11 -0.13; Ga 32: -0.43 -2.00 -1.17; Zn 58: 0.21 1.99 1.67; O 76: 1.70 0.71 2.15; O 162: -1.84 -0.98 -2.02; In 6: 0.04 -0.91 2.86; Ga 36: 0.18 2.56 -1.79; O 152: -0.90 0.94 2.96; Zn 66: 3.13 0.26 0.93; O 130: 1.61 1.72 -2.62; O 118: 3.18 -1.54 0.16; O 95: -1.73 -3.06 -0.36; Ga 44: -2.48 2.53 -0.13; Ga 41: -2.27 0.63 -2.77; Ga 34: 2.15 -2.82 0.94; O 77: -0.91 1.80 -3.11; O 149: 0.54 -2.46 -2.73; O 142: -3.28 1.25 -1.27; O 166: 1.04 -3.59 -0.36; O 154: -1.78 -2.11 2.60; O 128: 1.32 -2.51 2.55; Zn 68: -3.26 -1.82 -0.88; In 1: 2.46 3.31 0.11", "about_this_form": ["Its H is bonded as at charge +1, and metals nearby trap the two further electrons. Except in Ga-rich films with no In, such forms nearly always lie over their site's form at +1 in HSE06, even with the Fermi level at the conduction edge.", "The film doesn't go back once this defect is undone, so its changes include a lasting rearrangement."], "nuclei": [{"nucleus": "²H of atom 168", "is": "a hydroxyl's H", "neighbours_(and_how_many_O_each_metal_has)": "nearest O at 0.969 and 2.21 Å; its O has Ga at 1.87 Å (5 O)", "C_Q_MHz": {"r²SCAN": 0.289, "LAK": 0.289, "HSE06": 0.29}, "η": {"r²SCAN": 0.09, "LAK": 0.09, "HSE06": 0.09}}, {"nucleus": "¹⁷O of atom 140", "is": "a hydroxyl's O", "neighbours_(and_how_many_O_each_metal_has)": "Ga at 1.87 Å (5 O); H at 0.969 Å", "from_the_defect_Å": 0.97, "in_the_perfect_film": "Ga at 1.81 Å (4 O), Ga at 1.82 Å (4 O)", "moved_from_there_Å": 1.06, "in_the_perfect_film_in_r²SCAN": {"C_Q_MHz": -5.16, "η": 0.99}, "C_Q_MHz": {"r²SCAN": 7.1, "LAK": 6.88, "HSE06": 7.24}, "η": {"r²SCAN": 0.89, "LAK": 0.98, "HSE06": 0.88}}, {"nucleus": "¹¹⁵In of atom 1", "is": "a metal with a share of the trapped electrons", "neighbours": "O at 2.21, 2.28 and 2.37 Å; nearest metal Zn at 3.04 Å", "from_the_defect_Å": 4.13, "in_the_perfect_film": "O at 2.04, 2.17, 2.20, 2.21, 2.23 and 2.27 Å; nearest metal Ga at 2.98 Å", "moved_from_there_Å": 3.46, "s_electrons_gained_in_r²SCAN": 0.37, "in_the_perfect_film_in_r²SCAN": {"C_Q_MHz": -135, "η": 0.06}, "C_Q_MHz": {"r²SCAN": -299, "LAK": -310, "HSE06": -314}, "η": {"r²SCAN": 0.64, "LAK": 0.6, "HSE06": 0.63}}], "other_atoms_within_4_Å": {"columns": "the atom (and its neighbours), its distance from the defect in Å, C_Q in MHz in the perfect film in r²SCAN, the same here in r²SCAN, LAK and HSE06, and η here in r²SCAN", "rows": ["O 165 (Ga2Zn) 2.21 5.95 5.38 4.97 5.58 0.37", "Ga 32 (5 O, was 4 O) 2.36 18.5 15.2 15.2 15.5 0.78", "Zn 58 (4 O) 2.61 18.3 14.6 15.0 14.9 0.45", "O 76 (InGaZn2) 2.84 2.08 1.88 1.77 2.02 0.75", "O 162 (Ga2Zn) 2.90 4.47 5.15 4.84 5.29 0.83", "In 6 (5 O) 3.00 -272 -344 -343 -363 0.58", "Ga 36 (4 O) 3.13 14.6 9.6 9.7 9.9 0.67", "O 152 (InZn3) 3.24 -2.62 -3.15 -2.89 -3.37 0.80", "Zn 66 (4 O) 3.27 31.6 22.4 22.9 22.6 0.30", "O 130 (Ga2Zn, was InGa2) 3.53 4.40 5.69 5.22 5.88 0.73", "O 118 (Ga2Zn) 3.53 5.46 5.88 5.44 6.07 0.40", "O 95 (Ga2Zn) 3.54 -4.68 -3.79 -3.58 -3.97 0.81", "Ga 44 (4 O) 3.54 12.8 12.5 12.6 13.3 0.23", "Ga 41 (4 O) 3.63 -19.8 -19.0 -19.0 -19.7 0.84", "Ga 34 (4 O) 3.67 -13.5 -15.3 -15.3 -16.0 0.86", "O 77 (Ga2Zn) 3.71 4.77 4.52 4.15 4.70 0.39", "O 149 (Ga2Zn) 3.72 3.76 4.13 3.82 4.30 0.39", "O 142 (Ga3) 3.74 5.74 5.37 4.97 5.58 0.13", "O 166 (Ga3Zn, was Ga2Zn) 3.76 3.98 3.05 2.89 3.17 0.85", "O 154 (InGaZn) 3.79 5.87 5.85 5.42 6.08 0.50", "O 128 (In2Ga) 3.82 5.79 5.65 5.16 5.93 0.05", "Zn 68 (4 O) 3.84 24.5 21.1 21.4 21.5 0.58"]}, "run_times": ["r²SCAN ground state, with core levels and field gradients, in VASP, 2 runs (168 to 169 atoms): 504 to 768 s each on 16 vCPUs (AMD EPYC, Intel Xeon).", "LAK ground state, with core levels and field gradients, in VASP (169 atoms): 647 s on 16 vCPUs (Intel Xeon).", "HSE06 ground state, with core levels and field gradients, in VASP (169 atoms): 3,344 s on 16 vCPUs (Intel Xeon)."]}